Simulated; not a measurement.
{"formula": "Al2TiO5", "space_group": "Cmcm", "property": "Seebeck coefficient against doping and temperature", "of": {"carriers": "electrons"}, "method": {"name": "Boltzmann equation at a constant relaxation time, on HSE06's bands with spin–orbit coupling, as our own script fitted them to its levels and r²SCAN's", "program": "The DFT code and BoltzTraP2 26.3.1", "known_error": "In our only tests with gaps over 1 eV in r²SCAN, on three oxides and TiCoSb, whose gaps reach 2.2 eV, it fell short of all 14 measured coefficients, typically by a third. Our checks add no k-points between the lines that a note describes, so a value can occasionally be off by several times what they show, above all where many bands cross near an edge, as in a supercell."}, "notes": ["Each mass is that of one parabolic band with as many electrons and the same conductivity or Seebeck coefficient.", "The values without an axis are for grains of all orientations side by side.", "While one sign of carrier conducts, the coefficient depends on how the relaxation time changes with energy, and not on its length. The second set of values has scattering in proportion to the density of states, which in doped crystals missed measurements by more, nearly always falling short, and sometimes had the wrong sign.", "Doping only moves the Fermi level in the static crystal's bands, which is crude at 10²¹ per cm³. Phonon drag and polarons are left out, and whether the crystal can be so doped or so heated isn't calculated.", "The remaining notes are on the crystal's structure and ground state.", "In a wide-gap oxide of Ti, V, Nb, Ta, Mo or W, the gap in r²SCAN is typically 0 to 15% below the measured edge of absorption, by our tests."], "values": {"net_doping_per_cm3": [1e+18, 1e+19, 1e+20, 1e+21], "seebeck_coefficient_microvolt_per_K": {"300 K": [-624, -426, -235, -93], "600 K": [-740, -542, -346, -176], "900 K": [-809, -611, -414, -228]}, "seebeck_coefficient_with_scattering_by_density_of_states_microvolt_per_K": {"300 K": [-568, -370, -180, -35], "600 K": [-658, -460, -264, -88], "900 K": [-720, -522, -325, -139]}, "seebeck_coefficient_by_axis_microvolt_per_K": {"a": {"300 K": [-628, -431, -240, -104], "600 K": [-758, -560, -366, -196], "900 K": [-828, -629, -432, -244]}, "b": {"300 K": [-619, -421, -228, -75], "600 K": [-706, -508, -312, -129], "900 K": [-760, -561, -364, -173]}, "c": {"300 K": [-618, -420, null, null], "600 K": [null, null, null, null], "900 K": [null, null, null, null]}}, "conductivity_over_relaxation_time_1e18_per_ohm_m_s": {"300 K": [0.01, 0.1, 1.0, 8.5], "600 K": [0.0085, 0.085, 0.84, 7.5], "900 K": [0.0068, 0.068, 0.68, 6.3]}, "conductivity_over_relaxation_time_by_axis_1e18_per_ohm_m_s": {"a": {"300 K": [0.016, 0.16, 1.6, 15], "600 K": [0.015, 0.15, 1.5, 14], "900 K": [0.013, 0.13, 1.3, 13]}, "b": {"300 K": [0.0074, 0.074, 0.72, 5.6], "600 K": [0.0054, 0.053, 0.52, 4.1], "900 K": [0.0035, 0.035, 0.34, 2.9]}, "c": {"300 K": [0.0068, 0.068, null, null], "600 K": [null, null, null, null], "900 K": [null, null, null, null]}}, "fermi_level_above_the_conduction_band_bottom_eV": {"300 K": [-0.12, -0.06, 0.0, 0.11], "600 K": [-0.31, -0.19, -0.07, 0.08], "900 K": [-0.53, -0.35, -0.17, 0.02]}, "conductivity_mass_in_electron_masses": {"300 K": [2.8, 2.8, 2.8, 3.3], "600 K": [3.3, 3.3, 3.4, 3.7], "900 K": [4.1, 4.1, 4.2, 4.5]}, "seebeck_mass_in_electron_masses": {"300 K": [2.7, 2.7, 2.8, 3.3], "600 K": [3.4, 3.4, 3.4, 3.9], "900 K": [3.8, 3.8, 3.9, 4.1]}, "highest_power_factor_over_relaxation_time_1e10_W_per_m_K2_s": {"300 K": 7.4, "600 K": 23, "900 K": 32}, "doping_at_that_power_factor_per_cm3": {"300 K": 1e+21, "600 K": 1e+21, "900 K": 1e+21}, "seebeck_coefficient_at_that_power_factor_microvolt_per_K": {"300 K": -93, "600 K": -176, "900 K": -228}, "with_a_coefficient_of_at_least_100_microvolt_per_K": {"highest_power_factor_over_relaxation_time_1e10_W_per_m_K2_s": {"300 K": 7.3}, "doping_at_that_power_factor_per_cm3": {"300 K": 8e+20}, "seebeck_coefficient_at_that_power_factor_microvolt_per_K": {"300 K": -100}}, "gap_of_these_bands_eV": 4.75}, "structure": {"cell": {"a": 3.592, "b": 9.346, "c": 9.67}, "sites": [["Al", "8f", 0, 0.1405, 0.0557], ["Ti", "4c", 0, 0.8159, 0.25], ["O", "4c", 0, 0.2359, 0.25], ["O", "8f", 0, 0.0445, 0.617], ["O", "8f", 0, 0.3125, 0.5665]], "relaxed_in": "r²SCAN", "starting_structure": "a calculated one from the Materials Project"}, "ground_state": {"method": "r²SCAN", "program": "dft", "energy_above_hull_meV_per_atom": 22, "magnetic_order": "none"}, "notes_on_the_results": {"notes": ["The bands are r²SCAN's, corrected by a fit to HSE06's own levels at 50 k-points. Near the edges the fit misses a point that is left out of it by about 4 meV, on average.", "The bands have a gap of 4.75 eV, against a gap of 3.47 eV in r²SCAN with spin–orbit coupling.", "Within 0.3 eV of their bottom, the conduction bands have minima at the zone-boundary point k = (0, 1, 0) (one valley), at the zone-boundary point k = (0, 1, 0.5) (one valley, 0.12 eV higher) and at the zone-boundary point k = (0.5, 0.5, 0) (2 valleys, 0.18 eV higher). Here k is in the reciprocal axes of the conventional cell. Valleys with a barrier of under 15 meV between them count as one. Where two bands cross, the interpolation can make the crossing look like a valley.", "The sums count the calculated bands' states within 1.2 eV of the band edges, with BoltzTraP2's limit on the Fermi function's argument (fd._FD_XMAX) set to 60. For the second set, our script finds the mean squared velocity at each energy in bins of 0.005 meV, on up to eight randomly shifted k-meshes.", "BoltzTraP2 interpolated the bands from 287 k-points that symmetry leaves distinct, and misses further points near the edges by about 1 meV. The crystal's lattice planes lie up to 9.7 Å apart, so each k-point near a band edge was put on a line of 12 across the zone, at right angles to those planes. As a check, the sums were repeated with lines of half as many, and with a Fourier series that is smoother from one line to the next, each time with other random shifts. That changes the given tables of Seebeck coefficients and conductivities by 5% or less, with a coefficient's size taken as at least 86 μV/K and at most 500. Any that it changes by over 5%, or doesn't give, is null, as is an axis's coefficient wherever its conductivity is. So is any mass or power factor that rests on one, or itself changes by over 10%, or whose best doping isn't settled.", "The highest power factor is sought among the dopings of 10¹⁷ to 10²¹ per cm³ that give the coefficient the carriers' own sign, and leave the Fermi level within 0.5 eV of the gap. At 300, 600 and 900 K it is still rising at one of those limits. At 300 K its coefficient is under 100 μV/K in size, so the carriers' own conduction of heat would leave a poor thermoelectric."]}, "run_times": {"this_property": ["r²SCAN+SOC single point with band energies, 5 runs (16 atoms, 80 k-points): from 34 s (bands at 60 k-points) to 2.0 min (bands at 103 k-points) on 16 vCPUs, summing to 6.1 min.", "Gaussian-process model of a hybrid's correction to the bands, 3 runs: 1 to 2 s each on 4 vCPUs (Intel Xeon), summing to 4 s.", "HSE06+SOC single point with band energies, 2 runs (16 atoms, 24 k-points, light settings): 7.6 min (bands at 22 k-points) and 9.5 min (bands at 17 k-points) on 16 vCPUs (AMD EPYC).", "BoltzTraP2, band interpolation and Boltzmann transport, 3 runs (16 atoms, 14 bands): from 24 s (158 irreducible k-points) to 28 s (287 irreducible k-points) on 4 vCPUs (AMD EPYC), summing to 80 s.", "BoltzTraP2, band interpolation and search for valleys (16 atoms, 14 bands, 87 irreducible k-points): 2 s on 4 vCPUs (AMD EPYC).", "Together these used 6.3 vCPU-hours."]}}